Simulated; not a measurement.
{"formula": "Zr4NiZn3", "space_group": "P4/mmm", "property": "altermagnetism and spin splitting", "method": {"name": "r²SCAN", "program": "dft", "known_error": "Its classing of a given order agreed with a second analysis for all 137 antiferromagnets in our tests, so it is as sure as the calculated order and structure."}, "notes": ["The remaining notes are on the crystal's structure and ground state.", "r²SCAN can give a metal moments that are too large, or that the real one lacks, and can choose the wrong order."], "values": {"is_altermagnet": false, "largest_spin_moment_within_a_sphere_μB": 0.53}, "structure": {"cell": {"a": 3.287, "c": 13.235}, "sites": [["Zr", "2g", 0, 0, 0.1172], ["Zr", "2g", 0, 0, 0.3724], ["Ni", "1c", 0.5, 0.5, 0], ["Zn", "1d", 0.5, 0.5, 0.5], ["Zn", "2h", 0.5, 0.5, 0.2451]], "relaxed_in": "r²SCAN", "starting_structure": "a calculated one from the Alexandria database"}, "ground_state": {"method": "r²SCAN", "program": "dft", "energy_above_hull_meV_per_atom": 50, "magnetic_order": "antiferromagnetic"}, "notes_on_the_results": {"notes": ["In the calculated order, spins are parallel out to 13.15 Å, and opposed in all of the Ni–Ni pairs at 13.24 Å and in none at 13.55 Å. The real crystal's pattern can be another.", "It isn't an altermagnet, since a translation takes one spin's atoms to the other's, which makes the two spins' bands the same at every k-point. None of the orders that were searched is one."]}}